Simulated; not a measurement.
{"formula": "VNi2Pt2", "space_group": "C2/m", "property": "orbital make-up of the electronic states", "method": {"name": "r²SCAN, with Löwdin's projections of the states", "program": "our DFT code", "known_error": "In our tests on 61 crystals, our DFT code and VASP agreed within 0.05 eV on a centre and 1 point on a share nine times in ten, but another choice of orbitals often changes a share by 10 to 60% of itself, and typically moves a centre by 0.1 eV, or by 0.3 for an early metal's d and 0.7 for a metal's p."}, "notes": ["Our DFT code projects the states on free atoms' orbitals, made orthogonal by Löwdin's method, and our own script averages over energy, so counts and shares are approximate.", "A shell's centre is the mean energy of the middle 80% of its filled states, over all its element's atoms, and its marks are the means around their 10% and 90% points. Its count includes its share of the bonds, so a formally empty shell has one too.", "Energies are from the Fermi level, and states are counted down to −12 eV, or −17 for V 3d. A shell may have gaps between its marks, so its centre is a mean and needn't be a level. Weight in a distant band can pull a mark far out, and the centre too.", "Densities of states are of both spins, and are converged to about 5%, except beside narrow peaks and in dips. Those at the Fermi level are averaged over about 0.1 eV, so beside a steep edge they take in its tail.", "The rest of the states lies in shells that aren't named, such as most elements' outer s, or in no orbital, as between the atoms. Most metals' empty p shells aren't projected on, so their neighbours' counts and shares take in part of that weight.", "These states are calculated without spin–orbit coupling, which would split Pt 5d."], "caution": "The crystal's structure or ground state is in some doubt; see the notes after the results.", "structure": {"cell": {"a": 8.368, "b": 3.678, "c": 5.855, "beta": 134.2}, "sites": [["V", "2a", 0, 0, 0], ["Ni", "4i", 0.2021, 0, 0.8136], ["Pt", "4i", 0.4076, 0, 0.6149]], "relaxed_in": "r²SCAN", "starting_structure": "a calculated one from the Alexandria database"}, "values": {"filled_shells": {"V 3d": {"electrons_per_atom": 3.9, "centre_eV": -2.37, "lower_mark_eV": -5.5, "upper_mark_eV": -0.3}, "Ni 3d": {"electrons_per_atom": 8.8, "centre_eV": -1.91, "lower_mark_eV": -4.1, "upper_mark_eV": -0.6}, "Pt 5d": {"electrons_per_atom": 8.9, "centre_eV": -4.11, "lower_mark_eV": -6.1, "upper_mark_eV": -1.3}}, "states_at_the_fermi_level_per_eV_per_atom": 1.03, "mean_states_per_eV_per_atom_in_ranges_from_the_fermi_level": {"−1.5 to 0 eV": 1.46, "−0.3 to 0 eV": 1.13, "0 to 0.3 eV": 0.97, "0 to 1.5 eV": 1.0}, "shares_at_the_fermi_level_percent": {"Ni 3d": 48, "Pt 5d": 22, "V 3d": 20, "the rest": 9}, "states_at_the_fermi_level_per_eV_per_atom_of_its_element": {"V 3d": 1.05, "Ni 3d": 1.25, "Pt 5d": 0.57}}, "ground_state": {"method": "r²SCAN", "program": "our DFT code", "energy_above_hull_meV_per_atom": 68, "magnetic_order": "ferrimagnetic"}, "notes_on_the_results": {"notes": ["Within 1.5 eV of the Fermi level the density of states, per eV and atom and averaged over about 0.1 eV, is highest (2.16) at the lower end of that range. Within 1.5 eV of the Fermi level it is lowest (0.37) at +0.60 eV.", "The remaining notes are on the crystal's structure and ground state.", "DFT often gives a metal weak moments that the real one lacks, so this one's may not be real."]}, "run_times": {"this_property": ["Our DFT code, r²SCAN single point with density of states (5 atoms, 11×11×11 k-mesh, 21×21×21 k-mesh for the density of states, spin-polarised): 92 s on 16 vCPUs (AMD EPYC)."]}}